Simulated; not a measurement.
{"formula": "Ba3Rh(CN)3", "space_group": "P6_3/m", "property": "surface energy and band edges", "of": {"face": "(0 0 0 1)", "termination": "Ba3RhC3N3, with Ba3RhC3N3 at 2.91 Å beneath it as cut"}, "method": {"name": "r²SCAN on a slab, with HSE06 for the band edges that are marked so", "program": "dft", "known_error": "In our tests on ten faces, ionisation energies were on average 0.4 eV off in HSE06 and 0.8 in r²SCAN, and up to 1.1 and 1.7 too low (MgO), and seven faces' affinities 0.3 and 0.4 eV off on average, and up to 0.9 and 1.2; the surface energy is untested."}, "notes": ["The band edges given are the crystal's own.", "The surface stress is rough: in our test on one face of a metal, it went from 0.8 to 1.9 N/m with the mesh and the thickness.", "The cut breaks 8.1 Ba–C (2.99 Å) and 8.1 Ba–N (2.96 Å) bonds per nm², for the two new faces together.", "The slab is bare and stoichiometric. A learned potential (PET-OMat) chose its cut and starting positions, from which r²SCAN relaxed it, with its middle held. A reconstruction may have been missed."], "caution": "Some of these results are doubtful; see the notes after them.", "values": {"surface_energy_J_per_m2": 0.59, "ionisation_energy_eV": 2.41, "electron_affinity_eV": 1.85, "ionisation_energy_hse06_eV": 2.47, "electron_affinity_hse06_eV": 1.51, "work_function_eV": 2.0, "gap_at_face_eV": 0.0, "tensile_surface_stress_averaged_over_directions_N_per_m": 0.6, "outer_atoms_move_out_from_slab_middle_A": {"Ba": -0.07, "Rh": -0.2, "C": 0.0, "N": -0.01}}, "structure": {"cell": {"a": 9.269, "c": 5.818}, "sites": [["Ba", "6h", 0.3755, 0.0688, 0.25], ["Rh", "2c", "1/3", "2/3", 0.25], ["C", "6h", 0.1458, 0.698, 0.25], ["N", "6h", 0.0286, 0.7244, 0.25]], "relaxed_in": "r²SCAN", "starting_structure": "a calculated one from the Materials Project", "slab": {"atoms": 60, "thickness_A": 17.5, "surface_cell": {"a": 9.27, "b": 9.27, "gamma": 120.0}}}, "ground_state": {"method": "r²SCAN", "program": "dft", "energy_above_hull_meV_per_atom": 0, "magnetic_order": "none"}, "notes_on_the_results": {"notes": ["The face has states of its own at the Fermi level. Moments or a larger reconstruction could open a gap and lower the energy.", "The band edges in HSE06 rest on its gap for the crystal, of 0.97 eV. In our tests on eight semiconductors of Ru or Ir, HSE06's gaps were 0.3 eV wider than measured on average, and r²SCAN's were the nearer in six.", "HSE06 was run on a mesh that is coarse for a slab with no gap, so its band edges are less sure.", "The remaining notes are on the crystal's structure and ground state.", "At its size, the gap in r²SCAN is typically 20 to 40% too narrow, by our tests, and can be under half the real one."]}, "run_times": {"this_property": ["The learned potential PET-OMat, first guess at the structure, which DFT may not use (20 atoms): 11 s on 4 vCPUs (AMD EPYC).", "The learned potential PET-OMat, screening and relaxations of candidate slabs, 4 runs: from 2.1 min (at most 128 atoms, 1 face) to 14 min (at most 128 atoms, 14 faces) on 16 vCPUs (AMD EPYC), summing to 27 min.", "r²SCAN relaxation in a fixed cell, 7 runs (cell with vacuum): from 17 s (40 atoms, 9 k-points, 7 steps) to 1.9 min (100 atoms, 8 k-points, 6 steps) on 16 vCPUs (AMD EPYC), summing to 5.3 min.", "r²SCAN single point, 9 runs: from 10 s (40 atoms, 9 k-points, cell with vacuum) to 59 s (100 atoms, 10 k-points, cell with vacuum) on 16 vCPUs (AMD EPYC), summing to 4.3 min.", "r²SCAN single point, 3 runs: from 27 s (20 atoms, 100 k-points) to 28 s (40 atoms, 6 k-points, cell with vacuum) on 4 vCPUs (AMD EPYC), summing to 82 s.", "r²SCAN single point with band energies, 3 runs (cell with vacuum): from 50 s (60 atoms, 36 k-points, bands at 6 k-points) to 2.4 min (100 atoms, 10 k-points, bands at 18 k-points) on 16 vCPUs (AMD EPYC), summing to 4.2 min.", "r²SCAN single point with band energies, 2 runs (20 atoms, bands at 1 k-point): 13 s (45 k-points) and 15 s (80 k-points) on 4 vCPUs (AMD EPYC).", "HSE06 single point with band energies (20 atoms, 45 k-points, bands at 2 k-points): 44 s on 16 vCPUs (AMD EPYC).", "HSE06 single point, 4 runs: from 1.8 min (20 atoms, 45 k-points) to 19 min (60 atoms, 3 k-points, cell with vacuum) on 16 vCPUs (AMD EPYC), summing to 44 min.", "Together these used 23 vCPU-hours.", "These runs were for 3 cuts of its faces together."]}}